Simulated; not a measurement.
{"formula": "CsV2O5", "space_group": "P2_1/c", "property": "electric field gradients and quadrupole couplings", "method": {"name": "r²SCAN+U (U = 1 eV on V)", "program": "dft", "known_error": "In our tests on 74 crystals, none a known magnet or with a U, 83 quadrupole couplings lay typically 10% from the measured ones, but small ones can be far off, and in four salts with nearly degenerate d orbitals Fe's Mössbauer splittings were mostly 1.6 to 3 times too large."}, "notes": ["The gradients are for atoms at rest. Vzz is the tensor's principal value of largest size. A coupling is the size of eQVzz/h, for the isotope's tabulated quadrupole moment Q (Stone, IAEA, INDC(NDS)-0833, 2021). A site's number counts its element's sites in the structure's order.", "The gradients are those of the magnetic state, whose order, uneven filling of the orbitals or slight distortion can give a site a gradient or an asymmetry that the structure's symmetry forbids. Where it makes a site's atoms differ, the largest is given. An NQR line leaves out the hyperfine field of that order, which would split it.", "The remaining notes are on the crystal's structure and ground state.", "r²SCAN+U can choose the wrong magnetic order, or give one to a crystal that really has none.", "A U can give moments to a compound with one d electron that really has none, as it does the metal SrVO₃, and VO₂, whose ions really pair."], "caution": "Some of these results are doubtful; see the notes after them.", "structure": {"cell": {"a": 7.206, "b": 9.827, "c": 7.8, "beta": 90.81}, "sites": [["Cs", "4e", 0.1064, 0.1242, 0.2276], ["V", "4e", 0.3775, 0.7054, 0.5116], ["V", "4e", 0.385, 0.0234, 0.6641], ["O", "4e", 0.169, 0.6799, 0.5832], ["O", "4e", 0.1782, 0.077, 0.6192], ["O", "4e", 0.3878, 0.6294, 0.3127], ["O", "4e", 0.4316, 0.6141, 0.9793], ["O", "4e", 0.4567, 0.1327, 0.859]], "relaxed_in": "r²SCAN+U (U = 1 eV on V)", "starting_structure": "a calculated one from the Materials Project"}, "values": {"sites": {"Cs": {"Vzz_1e21_V_per_m2": -5.32, "asymmetry": 0.61, "isotope": "133Cs", "quadrupole_coupling_size_MHz": 0.441, "highest_NQR_line_MHz": 0.091}, "V1": {"Vzz_1e21_V_per_m2": -2.89, "asymmetry": 0.58, "Vzz_axis": "along a", "isotope": "51V", "quadrupole_coupling_size_MHz": 3.64, "highest_NQR_line_MHz": 0.752}, "V2": {"Vzz_1e21_V_per_m2": 7.39, "asymmetry": 0.16, "Vzz_axis": "towards a neighbouring O", "isotope": "51V", "quadrupole_coupling_size_MHz": 9.29, "highest_NQR_line_MHz": 1.99}, "O1": {"Vzz_1e21_V_per_m2": 1.27, "asymmetry": 0.81, "isotope": "17O", "quadrupole_coupling_size_MHz": 0.784, "highest_NQR_line_MHz": 0.214}, "O2": {"Vzz_1e21_V_per_m2": -0.62, "asymmetry": 0.24, "isotope": "17O", "quadrupole_coupling_size_MHz": 0.381, "highest_NQR_line_MHz": 0.113}, "O3": {"Vzz_1e21_V_per_m2": 3.77, "asymmetry": 0.6, "isotope": "17O", "quadrupole_coupling_size_MHz": 2.33, "highest_NQR_line_MHz": 0.659}, "O4": {"Vzz_1e21_V_per_m2": -3.24, "asymmetry": 0.81, "isotope": "17O", "quadrupole_coupling_size_MHz": 2.01, "highest_NQR_line_MHz": 0.548}, "O5": {"Vzz_1e21_V_per_m2": 3.32, "asymmetry": 0.73, "isotope": "17O", "quadrupole_coupling_size_MHz": 2.05, "highest_NQR_line_MHz": 0.568}}}, "ground_state": {"method": "r²SCAN+U", "program": "dft", "energy_above_hull_meV_per_atom": 0, "magnetic_order": "antiferromagnetic"}, "notes_on_the_results": {"notes": ["By Löwdin's projections, V1's d orbitals hold 3.24 electrons, and dxy + dx²−y² − (dxz + dyz)/2 − dz² is −0.15, with z along the axis of Vzz; V2's d orbitals hold 3.27 electrons, and dxy + dx²−y² − (dxz + dyz)/2 − dz² is +0.29, with z along the axis of Vzz. These counts move charge from anions to cations, so they compare only between sites with like neighbours, and to about 0.03 electron. A positive imbalance makes Vzz more positive, but uneven p orbitals, which aren't counted, often outweigh it.", "Where the asymmetry is near 1, Vzz's sign and axis say little.", "The remaining notes are on the crystal's structure and ground state.", "The electrons with a U may settle in several states, and this is the lowest that a search found in this cell."]}, "run_times": {"this_property": ["r²SCAN+U single point with electric field gradients (64 atoms, 54 k-points, spin-polarised): 9.1 min on 16 vCPUs (AMD EPYC).", "r²SCAN+U single point (64 atoms, 54 k-points, spin-polarised): 3.0 min on 32 vCPUs (AMD EPYC).", "Together these used 4.0 vCPU-hours."]}}